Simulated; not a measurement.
{"material": "amorphous SiO₂/largely crystalline HfO₂ with an oxide layer of 75% Zr and 25% Ga", "family": "dipole layers between amorphous silica and largely crystalline hafnia", "design": {"dopant": "Ga", "codopant": "Zr", "share": 75}, "added_cations_1e14_per_cm2": {"Ga": 1.81, "Zr": 5.44}, "method": "Learned potentials made this structure. NEP89 quenched the two films, and PET-MAD relaxed them, and then, with every mass set to 25 u, melted the middle of the stack at 5000 K, held it at 3200 K for 4.5 ps, cooled it to 1400 K in 9 ps and then to 100 K, and relaxed it. r²SCAN at 500 eV (PAW, Γ point, dipole correction) then relaxed it for up to 12 steps, towards 0.12 eV/Å. Atoms tagged 0 stayed where the potentials put them, and those tagged 2 moved as one body. The undoped stacks' and crystalline oxides' values were calculated beforehand in the DFT code, with the same PAW files. A threshold shift is the vacuum step of a blank, which is the same stack with a layer of HfO₂, less this stack's.", "check_against_measurements": "This method missed its check: for six elements, differences between mean shifts were 0.32 V off, where 0.25 was allowed and predicting no change gives 0.44. That supports a large change's direction, and not its size. The other quantities are unchecked. No measured shift was compared for Ga. No measured shift was compared for Zr.", "limits": "There is no silicon channel, gate metal or fixed charge, and the layer was put at the interface by hand. The potentials have no explicit long-range electrostatics. PET-MAD's energies favour large dipoles more than r²SCAN's do, so it probably exaggerates differences between layers. The slab's free faces can set its gap. The melt's height is fixed by an assumed volume for each oxide, which the added thickness mostly repeats.", "note": "This is one small glass. Its step scatters from glass to glass by 0.6 to 1.2 V, depending on the layer, so only the mean of many is a prediction. A state's shares are as the DFT code divides it among the atoms, and another division would give other shares.", "zero_of_the_shifts": "The blank only adds HfO₂ to HfO₂, which should shift nothing, yet its vacuum step lies 0.26 ± 0.05 V from that of the stack with no layer, for an unknown cause. So the zero of these shifts is unsure by about that much, and those from the blank were mostly more negative than the measured ones. This layer's mean shift is negative from the blank and positive from the stack with no layer, so the calculation doesn't show which way it moves a threshold.", "threshold_shift_of_all_cells_V": {"mean": -0.152, "standard_error": 0.068, "cells": 128, "mean_from_the_stack_with_no_layer": 0.113}, "r2SCAN": {"vacuum_step_hafnia_less_silica_eV": -2.409, "slab_gap_eV": 3.683, "highest_filled_state_shares": {"O": 0.95, "Si": 0.03, "Hf": 0.0, "Zr": 0.01, "Ga": 0.0}, "lowest_empty_state_shares": {"O": 0.39, "Si": 0.0, "Hf": 0.61, "Zr": 0.0, "Ga": 0.0}, "threshold_shift_V": 0.783, "largest_force_left_eV_per_angstrom": 0.099, "dopants": {"Ga": {"effective_coordination_number": 3.89, "oxygen_bond_angstrom": 1.845, "share_of_its_oxygens_on_Si": 0.29, "share_of_its_oxygens_on_Hf": 0.43}, "Zr": {"effective_coordination_number": 5.1, "oxygen_bond_angstrom": 2.074, "share_of_its_oxygens_on_Si": 0.36, "share_of_its_oxygens_on_Hf": 0.44}}, "Si_O_Si_bridges": 42, "oxygens_on_one_Si": 12, "O_O_bonds": 0}, "structure_from_the_learned_potentials": {"cell_angstrom": [10.5, 10.5, 29.0], "elements": "O Si O O O O O O O O O O O Si Si Si O O Si Si O O O O Si Si O Si Si O Si O Si O O O O Si O Si Si O O O Si O O O O O Si O O O O O O O Si O Si O Si O O Si Si Si Si O O O O Hf O O O Hf O O O Hf O O Hf O O Hf Hf O O Hf O O O O Hf O O O O Hf Hf O Hf O Hf Hf O Hf O O O Hf O O Hf O O Hf O O O Hf Hf O Hf O O O O Hf Hf O O Hf O O O O O Hf O O O O O O O O Zr O Ga O O O Zr O Zr Zr Zr Zr O Ga O O O", "tags": "10011000111011110011001000001110011011000111110101101001111000011100110012112122211122112221111112212122222121121222112122112111221221122111222111111111111111111111111", "positions_angstrom": [[7.482, 8.617, 12.344], [8.002, 7.991, 6.047], [7.133, 3.147, 7.418], [7.983, 6.48, 9.421], [0.939, 6.649, 10.334], [8.863, 3.274, 5.51], [6.727, 7.056, 5.66], [1.797, 2.548, 8.497], [9.98, 8.079, 12.135], [4.9, 4.55, 12.954], [10.426, 0.054, 14.949], [3.029, 1.208, 6.583], [6.061, 8.286, 14.608], [4.753, 0.195, 11.939], [9.504, 3.759, 11.784], [7.268, 7.674, 13.68], [7.755, 9.486, 5.385], [6.931, 1.698, 5.161], [5.564, 5.874, 12.2], [1.424, 10.369, 14.28], [6.109, 5.636, 7.793], [7.339, 0.576, 7.521], [10.164, 3.349, 10.334], [2.779, 5.827, 8.399], [5.842, 5.8, 6.206], [6.678, 1.872, 8.288], [9.803, 2.257, 7.966], [6.895, 0.259, 5.963], [4.457, 8.813, 9.451], [4.01, 8.854, 16.022], [0.066, 6.576, 11.675], [10.271, 7.116, 8.178], [10.006, 3.238, 6.647], [3.463, 1.041, 11.461], [6.119, 1.101, 12.076], [5.298, 10.439, 5.965], [5.902, 5.584, 10.621], [7.52, 1.483, 11.348], [10.113, 4.796, 7.093], [2.876, 5.554, 6.799], [8.895, 7.682, 8.836], [7.185, 1.798, 9.793], [8.097, 2.907, 11.892], [4.995, 9.673, 10.707], [8.783, 9.118, 11.522], [1.975, 3.109, 11.818], [8.03, 8.326, 7.632], [3.118, 5.514, 11.002], [1.516, 6.285, 6.214], [3.045, 3.286, 14.23], [1.913, 1.512, 11.624], [4.183, 9.732, 8.131], [8.623, 0.261, 11.576], [0.881, 2.665, 5.998], [4.234, 6.1, 6.075], [9.014, 8.829, 9.95], [1.316, 0.641, 12.861], [3.115, 7.99, 9.83], [2.513, 6.478, 9.875], [3.01, 3.944, 6.605], [10.464, 6.344, 6.754], [6.355, 4.455, 5.391], [4.367, 0.51, 7.168], [9.422, 5.408, 11.655], [0.913, 1.152, 10.341], [6.372, 6.333, 9.249], [2.219, 2.569, 6.917], [7.271, 3.165, 5.805], [0.377, 2.31, 9.293], [5.637, 7.763, 9.131], [9.401, 7.14, 5.748], [5.075, 1.674, 8.071], [9.049, 1.905, 18.074], [9.17, 10.074, 23.411], [2.384, 7.265, 18.14], [0.405, 6.918, 19.933], [5.669, 8.611, 22.018], [8.954, 6.071, 19.57], [2.17, 0.834, 21.831], [2.17, 3.359, 22.019], [7.42, 0.868, 23.787], [9.149, 0.786, 16.211], [1.829, 4.354, 18.821], [4.02, 10.046, 19.708], [7.419, 7.492, 22.307], [3.918, 6.119, 23.779], [6.305, 4.311, 16.279], [5.734, 0.821, 19.609], [2.17, 10.076, 23.412], [3.921, 8.927, 23.839], [9.168, 0.828, 21.828], [7.421, 8.923, 17.793], [2.494, 0.6, 15.268], [0.567, 2.726, 16.208], [7.379, 9.96, 19.481], [7.429, 7.234, 20.282], [7.42, 3.51, 17.658], [3.92, 0.868, 23.782], [2.17, 8.609, 22.02], [0.449, 8.043, 16.37], [5.67, 6.085, 21.826], [2.378, 6.077, 19.682], [3.919, 2.244, 22.312], [9.169, 3.354, 22.023], [5.67, 4.828, 23.408], [7.416, 3.678, 23.837], [3.918, 7.495, 22.309], [0.381, 3.063, 18.299], [7.418, 8.926, 23.834], [3.91, 8.758, 18.064], [3.932, 2.011, 20.176], [0.421, 3.675, 23.837], [7.121, 4.974, 19.062], [5.67, 10.077, 23.411], [9.171, 8.606, 22.019], [0.417, 6.116, 23.787], [9.143, 0.616, 19.719], [10.208, 5.397, 15.403], [9.173, 6.078, 21.826], [2.154, 0.482, 19.705], [2.164, 6.083, 21.829], [3.92, 3.678, 23.837], [3.134, 6.107, 14.476], [3.748, 3.216, 18.534], [0.419, 7.489, 22.313], [0.359, 9.921, 19.933], [5.714, 6.314, 19.686], [1.787, 8.776, 14.067], [0.42, 8.925, 23.839], [7.419, 6.119, 23.779], [8.626, 7.644, 14.546], [2.169, 4.827, 23.41], [7.418, 2.241, 22.313], [4.207, 4.962, 19.381], [5.761, 2.45, 18.317], [0.42, 2.24, 22.311], [5.669, 3.361, 22.017], [2.092, 9.742, 18.084], [5.524, 10.196, 17.628], [0.309, 2.038, 20.096], [5.672, 0.835, 21.83], [9.17, 4.826, 23.411], [0.417, 0.866, 23.783], [7.468, 1.873, 20.239], [3.954, 7.367, 20.188], [8.467, 2.704, 15.781], [9.451, 4.482, 18.382], [3.717, 3.221, 16.563], [10.205, 3.43, 13.22], [5.552, 1.685, 14.999], [5.451, 10.225, 15.374], [5.785, 7.624, 18.137], [2.316, 2.358, 15.638], [1.022, 6.182, 12.938], [2.157, 1.881, 18.244], [4.634, 7.182, 12.446], [0.482, 8.443, 18.243], [8.885, 7.48, 18.18], [0.052, 7.167, 14.691], [3.744, 7.886, 14.119], [5.022, 3.548, 14.902], [2.665, 4.733, 12.802], [6.9, 6.184, 13.114], [9.839, 3.704, 14.974], [9.401, 9.967, 17.813], [7.51, 10.131, 16.042], [4.506, 10.007, 13.407]]}, "structure_after_r2SCAN": {"cell_angstrom": [10.5, 10.5, 29.0], "elements": "O Si O O O O O O O O O O O Si Si Si O O Si Si O O O O Si Si O Si Si O Si O Si O O O O Si O Si Si O O O Si O O O O O Si O O O O O O O Si O Si O Si O O Si Si Si Si O O O O Hf O O O Hf O O O Hf O O Hf O O Hf Hf O O Hf O O O O Hf O O O O Hf Hf O Hf O Hf Hf O Hf O O O Hf O O Hf O O Hf O O O Hf Hf O Hf O O O O Hf Hf O O Hf O O O O O Hf O O O O O O O O Zr O Ga O O O Zr O Zr Zr Zr Zr O Ga O O O", "tags": "10011000111011110011001000001110011011000111110101101001111000011100110012112122211122112221111112212122222121121222112122112111221221122111222111111111111111111111111", "positions_angstrom": [[7.478, 8.598, 12.292], [8.002, 7.991, 6.047], [7.133, 3.147, 7.418], [7.995, 6.487, 9.43], [0.954, 6.689, 10.294], [8.863, 3.274, 5.51], [6.727, 7.056, 5.66], [1.797, 2.548, 8.497], [9.973, 8.057, 12.152], [4.908, 4.539, 12.822], [10.457, 0.032, 14.727], [3.029, 1.208, 6.583], [6.027, 8.281, 14.524], [4.782, 0.222, 11.832], [9.532, 3.778, 11.706], [7.244, 7.664, 13.628], [7.755, 9.486, 5.385], [6.931, 1.698, 5.161], [5.593, 5.869, 12.124], [1.486, 10.357, 14.127], [6.109, 5.636, 7.793], [7.339, 0.576, 7.521], [10.166, 3.376, 10.264], [2.779, 5.827, 8.399], [5.842, 5.8, 6.206], [6.678, 1.872, 8.288], [9.803, 2.257, 7.966], [6.895, 0.259, 5.963], [4.488, 8.815, 9.429], [4.0, 8.869, 15.853], [0.076, 6.574, 11.616], [10.271, 7.116, 8.178], [10.006, 3.238, 6.647], [3.506, 1.038, 11.277], [6.133, 1.137, 12.046], [5.298, 10.439, 5.965], [5.941, 5.537, 10.57], [7.546, 1.497, 11.332], [10.113, 4.796, 7.093], [2.876, 5.554, 6.799], [8.895, 7.682, 8.836], [7.213, 1.821, 9.786], [8.15, 2.903, 11.899], [5.097, 9.682, 10.644], [8.788, 9.12, 11.511], [2.027, 3.115, 11.602], [8.03, 8.326, 7.632], [3.151, 5.565, 10.967], [1.516, 6.285, 6.214], [3.082, 3.205, 14.019], [1.963, 1.515, 11.474], [4.183, 9.732, 8.131], [8.627, 0.26, 11.58], [0.881, 2.665, 5.998], [4.234, 6.1, 6.075], [9.053, 8.822, 9.953], [1.414, 0.681, 12.747], [3.129, 8.026, 9.823], [2.528, 6.517, 9.845], [3.01, 3.944, 6.605], [10.464, 6.344, 6.754], [6.355, 4.455, 5.391], [4.367, 0.51, 7.168], [9.42, 5.425, 11.592], [0.877, 1.125, 10.278], [6.39, 6.328, 9.226], [2.219, 2.569, 6.917], [7.271, 3.165, 5.805], [0.373, 2.309, 9.255], [5.644, 7.746, 9.114], [9.401, 7.14, 5.748], [5.075, 1.674, 8.071], [9.118, 1.913, 17.812], [9.234, 10.063, 23.124], [2.424, 7.256, 17.871], [0.466, 6.921, 19.673], [5.733, 8.6, 21.731], [9.013, 6.086, 19.296], [2.234, 0.822, 21.544], [2.234, 3.348, 21.733], [7.484, 0.856, 23.5], [9.175, 0.815, 15.946], [1.888, 4.334, 18.626], [4.069, 10.063, 19.478], [7.483, 7.481, 22.021], [3.982, 6.107, 23.492], [6.343, 4.358, 16.11], [5.787, 0.809, 19.318], [2.234, 10.065, 23.126], [3.985, 8.915, 23.552], [9.232, 0.817, 21.541], [7.484, 8.924, 17.482], [2.531, 0.567, 15.158], [0.616, 2.755, 15.982], [7.438, 9.958, 19.185], [7.489, 7.249, 20.006], [7.472, 3.514, 17.43], [3.984, 0.857, 23.496], [2.234, 8.598, 21.734], [0.536, 8.116, 16.135], [5.734, 6.074, 21.539], [2.438, 6.078, 19.404], [3.983, 2.232, 22.025], [9.233, 3.343, 21.736], [5.734, 4.816, 23.121], [7.48, 3.667, 23.551], [3.982, 7.483, 22.023], [0.437, 3.074, 18.047], [7.482, 8.915, 23.548], [3.957, 8.74, 17.867], [3.973, 2.014, 19.911], [0.485, 3.664, 23.551], [7.194, 4.984, 18.821], [5.734, 10.066, 23.124], [9.235, 8.594, 21.733], [0.481, 6.105, 23.501], [9.187, 0.608, 19.431], [10.207, 5.459, 15.253], [9.237, 6.066, 21.54], [2.2, 0.504, 19.428], [2.228, 6.071, 21.542], [3.984, 3.666, 23.55], [3.234, 6.057, 14.354], [3.803, 3.242, 18.299], [0.483, 7.478, 22.026], [0.395, 9.922, 19.668], [5.79, 6.324, 19.397], [1.831, 8.772, 13.869], [0.484, 8.914, 23.552], [7.483, 6.108, 23.492], [8.563, 7.688, 14.555], [2.233, 4.815, 23.124], [7.482, 2.23, 22.026], [4.268, 4.987, 19.115], [5.797, 2.454, 18.059], [0.484, 2.229, 22.025], [5.733, 3.349, 21.73], [2.152, 9.74, 17.864], [5.56, 10.206, 17.414], [0.387, 2.024, 19.825], [5.736, 0.823, 21.544], [9.234, 4.814, 23.124], [0.481, 0.854, 23.496], [7.53, 1.881, 19.949], [4.019, 7.387, 19.894], [8.498, 2.746, 15.553], [9.523, 4.49, 18.143], [3.711, 3.341, 16.345], [10.342, 3.476, 13.085], [5.545, 1.73, 14.863], [5.43, 10.273, 15.195], [5.857, 7.635, 17.863], [2.37, 2.333, 15.465], [1.04, 6.174, 12.865], [2.224, 1.882, 17.943], [4.713, 7.207, 12.337], [0.535, 8.457, 18.009], [8.95, 7.498, 17.918], [0.014, 7.23, 14.516], [3.762, 7.861, 13.997], [5.044, 3.604, 14.735], [2.642, 4.696, 12.679], [6.914, 6.159, 13.078], [9.892, 3.761, 14.816], [9.443, 9.981, 17.527], [7.515, 10.217, 15.795], [4.495, 10.022, 13.28]]}, "run_times": ["melt and quench of 2 cells with the learned potential PET-MAD, 64 runs (167 atoms): 3,161 to 8,061 s each on 4 vCPUs (AMD EPYC).", "r²SCAN relaxation, 128 runs (167 atoms): 102 to 1,540 s each on 16 vCPUs (AMD EPYC, Intel Xeon).", "HSE06 single point, 4 runs (167 atoms): 429 to 644 s each on 16 vCPUs (AMD EPYC)."]}